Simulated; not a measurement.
{"formula": "Sn7GeO16", "space_group": "Immm", "property": "point defect", "of": {"defect": "Ge vacancy"}, "method": {"name": "HSE06 supercell at one k-point, with the atoms held where r²SCAN left them after a search in PBEsol, and corrected for its size", "program": "VASP 6.6.1, with our DFT code for the band gap and the permittivities, and pydefect 0.10.1 for the correction", "known_error": "This sort of defect wasn't checked systematically, but donors' levels deeper than 0.1 eV were 0.3 eV from measured ones on average, and anion vacancies' 0.5 eV; it binds localised holes less deeply than our study in r²SCAN, by up to 2 eV in the widest gaps."}, "notes": ["Charges from +4 to −4 were calculated, in a supercell of 120 atoms whose images lie 12.3 Å apart. There, at one mean-value k-point, away from Γ, VASP relaxed 54 defect structures with PBEsol, and then, with r²SCAN, the best at each charge that the defect held. A relaxation stops, often at its first step in the second functional, once it is predicted to gain under 4 meV more in the first or 8 meV in the second, and that gain is counted. One that runs out of steps may have up to 50 meV left. The size correction (after Kumagai and Oba) uses a static permittivity of 9.9 to 13.1 by axis.", "At a charge of −2 or above, the vacancy's holes can bond the anions around it in many ways. So further starting structures brought those anions together, or moved one towards the empty site. The most promising new structures, if any, were also relaxed in r²SCAN, and count where it finds them clearly lower. A still lower one isn't ruled out.", "Only the nearest neighbours are listed, so longer bonds may be left out.", "The remaining notes are on the crystal's structure and ground state.", "The gap of an oxide of Zn, Cd, In or tetravalent Sn in r²SCAN is often half the real one."], "caution": "Some of these results are doubtful; see the notes after them.", "structure": {"cell": {"a": 6.671, "b": 6.682, "c": 12.634}, "sites": [["Sn", "2a", 0, 0, 0], ["Sn", "4i", 0, 0, 0.2544], ["Sn", "4j", 0.5, 0, 0.1233], ["Sn", "4j", 0.5, 0, 0.3765], ["Ge", "2c", 0.5, 0.5, 0], ["O", "4e", 0.3035, 0, 0], ["O", "4f", 0.2051, 0.5, 0], ["O", "8l", 0, 0.1872, 0.3849], ["O", "8l", 0, 0.1944, 0.1268], ["O", "8m", 0.3064, 0, 0.2491]], "relaxed_in": "r²SCAN", "starting_structure": "an ordered model of a disordered alloy, made by putting other elements into a structure from the Materials Project or the Crystallography Open Database and relaxing it with the learned potential PET-OMat"}, "values": {"host_band_gap_eV": 2.84, "stable_charges": null, "transition_levels": [{"charges": "+3/+1", "above_valence_band_eV": null, "below_conduction_band_eV": null}, {"charges": "+1/0", "above_valence_band_eV": 0.87, "below_conduction_band_eV": 1.97}, {"charges": "0/-3", "above_valence_band_eV": 2.08, "below_conduction_band_eV": 0.75}, {"charges": "-3/-4", "above_valence_band_eV": 2.42, "below_conduction_band_eV": 0.41}]}, "ground_state": {"method": "r²SCAN", "program": "our DFT code", "energy_above_hull_meV_per_atom": 20, "magnetic_order": "none"}, "notes_on_the_results": {"notes": ["VASP then ran HSE06 on ten of the defect's structures and on the perfect cell, with the atoms held. Those are the states that were stable in r²SCAN or might become so, and the hybrid hasn't tested any other charge. The valence-band top is the perfect cell's highest level, moved by r²SCAN's step from its k-point to the true top, and the gap of 2.8 eV is HSE06's by our DFT code. These values leave out spin–orbit coupling, which hardly changes the ground state's gap.", "The study in r²SCAN has these doubts. The closed shell at a charge of +2 came out unstable beside a stable open one, from whose structure it wasn't started. So a lower form or spin of it may have been missed, and its energy and levels aren't settled. By this method a hole also traps itself in the perfect crystal, by 0.26 eV, so no more than the rest of its depth binds it to the defect. The hybrid ran only on its structures, so a level beside a charge of +2 isn't settled here either.", "A hybrid can put a charge's structures and spins in another order than r²SCAN does, and tends to favour bonds between anions. So any other one that r²SCAN had relaxed was to be repeated too, if by r²SCAN's differences of energy it would come within 0.2 eV of being stable in HSE06, or within 0.8 eV where it has more such bonds than r²SCAN's choice. That added one run, at a charge of 0, but that changes none of the stable states.", "As the Fermi level rises through the gap, the defect's charge seems to go from +3 to +1, then 0, then −3, then −4. (+3/+1) isn't settled, and came out 0.80 eV above the valence-band top and 2.03 eV below the conduction-band bottom. (+1/0) lies 0.87 eV above the valence-band top and 1.97 eV below the conduction-band bottom. (0/−3) lies 2.08 eV above the valence-band top and 0.75 eV below the conduction-band bottom. It takes more than one electron at once, but a charge between may be stable, so a negative U isn't shown. (−3/−4) lies 2.42 eV above the valence-band top and 0.41 eV below the conduction-band bottom.", "At a charge of −4, its 6 nearest O (at first 1.92 to 1.97 Å away) move about 0.25 Å outwards. At a charge of −3, with one unpaired electron and 83% of the atoms' spin on one O, its 6 nearest O (at first 1.92 to 1.97 Å away) move about 0.25 Å outwards. At a charge of 0, one O atom nearby moves 1.9 Å, into the empty site, and then has 2 O at 1.42 to 1.52 Å. At a charge of +1, with one unpaired electron and 71% of the atoms' spin on two O, one O atom nearby moves 1.9 Å, into the empty site, and then has 2 O at 1.41 to 1.47 Å. At a charge of +3, with one unpaired electron and 59% of the atoms' spin on one O, one O atom nearby moves 2.8 Å, into the empty site, and then has 2 O at 1.45 Å, while one other O atom moves 2.5 Å, and 5 atoms have between them formed 3 O–O bonds of 1.39 to 1.46 Å.", "At a charge of +3, HSE06 leaves a force of 2.3 eV/Å, net of any in the perfect cell, on an atom, so that state might gain up to some tenths of an eV by relaxing. With self-interaction taken out, the study in r²SCAN traps a hole 2.63 eV from the valence-band top, at a charge of −3. Methods can differ by half an eV or more on such a carrier, even on one structure.", "HSE06 often makes so wide a gap too narrow, by a few tenths of an eV or, in the widest, by over 2 eV, so levels may lie further from one edge or both than is given, and one just inside the true gap may be missed.", "Separate calculations, on this crystal or similar ones, suggest that, at a charge of +2, +1 or −1, the vacancy may have a lower structure than this search found. So the values that this is estimated to change most aren't given, and others may be off by some tenths of an eV. The other values and notes are for the structures that were found, which may persist behind a barrier that wasn't calculated."]}, "run_times": {"this_property": ["Our DFT code, r²SCAN single point (24 atoms, 32 k-points): 11 s on 4 vCPUs (AMD EPYC).", "Our DFT code, HSE06 single point (24 atoms, 32 k-points): 51 s on 16 vCPUs (AMD EPYC).", "Our DFT code, r²SCAN single point with band energies (24 atoms, 75 k-points, bands at 4 k-points): 14 s on 4 vCPUs (AMD EPYC).", "Our DFT code, r²SCAN DFPT Γ-point phonons, permittivity and Born charges with their ground state (24 atoms, 72 k-points, further k-points of its own for the field's response): 2.2 min on 16 vCPUs (AMD EPYC).", "pydefect, finite-size charge corrections, 64 runs: 2 to 4 s each on 4 vCPUs (AMD EPYC), summing to 3.2 min.", "Its runs, timed or not, include those on the perfect crystal, and the semilocal search for the defect's structures."]}}